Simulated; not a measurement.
{"material": "amorphous HfAl₂O₅", "defect": "Mo in place of Al", "method": "These results are calculated by density functional theory, in the hybrid HSE06 unless a key names another functional. The film is modelled by 6 periodic cells, with no surface, which were chosen from 8 for a low energy and a wide gap. First the learned potential PET-MAD-S 1.6 quenched them from the melt at about 70 K/ps, with springs to keep hot anions from pairing. r²SCAN then aged each by keeping whichever of over 100 local disturbances lowered it, and r²SCAN+rVV10 relaxed it to zero stress. Plain r²SCAN then relaxed its atoms once more. Each site is a random Al atom of a cell. The film only relaxes about the defect, and isn't melted or annealed with it, so an impurity that was there during growth may be bonded otherwise. Our plane-wave PAW DFT code relaxed each charge at fixed volume and spin, first in r²SCAN (500 eV) from distorted starts and from the neighbouring charges' structures, and then in HSE06 (450 eV) from the best of those, at the k-point (¼, ¼, ¼), with Γ too for the band edges. Spin–orbit coupling and zero-point motion are left out. Charged cells have Kumagai and Oba's correction, and vertical levels that of Gake et al., both in our own code, with the film's dielectric constants from perturbation theory in r²SCAN, at Γ in one to three of its cells.", "known_error": "In our tests, mostly on vacancies, H and main-group guests in oxides and nitrides, a site's thermodynamic level in HSE06 moved by 0.05 eV in VASP at the same structures (root mean square), by 0.2 in a cell four times as large, and by 0.2 with 60% more starts, which moved a mean of six sites by 0.1. Most hardly moved, and a few by 1 eV or more. Those starts moved HSE06's vertical levels by 0.4 eV, and formation energies in both HSE06 and r²SCAN by 0.2, apart from two sites in Si₃N₄. Where we compared them, HSE06's gaps of such cells lay from about 1.5 eV under measured ones (SiO₂ and AlN) to about 1 over (Nb₂O₅), so whether a level near an edge is in a real film's gap isn't settled.", "check_against_measurements": "In HSE06, eleven vertical levels in amorphous oxides were 0.9 eV from measured absorption, photoemission and detrapping energies (root mean square), which misses our bar of 0.6, though an absorption also has the attraction that these leave out. The error in a change was 1.2 eV, against 2.1 for predicting none. HSE06's thermodynamic levels in two silicate glasses failed against redox potentials in melts: under 80% of pairs were in order, and changes were worse than predicting none. A melt compensates each charge and these cells don't, and the errors follow the defect's charge, by about 1 eV for each unit.", "definitions": "A level is the Fermi level at which two relaxed charges are equal in energy, whatever barrier lies between them. A vertical level keeps the atoms of its first charge, and has no attraction between electron and hole. Each method's edges are its own highest filled and lowest empty levels of the same cell with nothing added. They can be tail states, and they and the film's own traps can lie on the miscoordinated atoms that a fast quench leaves. U is the level at which a charge gains an electron less that at which it loses one. It is given only at sites where every carrier is on or beside the defect, and the spin on the Mo changes in both steps with no bond between anions made or broken, so its mean needn't be the difference of the mean levels. A carrier counts as spread if under about half of it lies in a sphere of 15 atoms' volume. So small a cell can't hold a shallow, hydrogen-like state. A state with no unpaired electron is spin-restricted. Each method has its own state of each charge, which is the lowest that it found, except that one with a spread carrier has to be 0.7 eV lower to count, and one with a carrier trapped elsewhere 0.5 eV. Charges that weren't tried can be lower, as the film itself can trap further carriers. A bond is any contact within 0.45 Å of the covalent radii's sum that no third atom bridges at over 80°. Formation energies have the Fermi level at the method's own valence edge, and exchange atoms with bcc Mo and fcc Al. They leave out what the glass itself gained, where undoing the defect shows a gain. If the Mo held all the change, its formal valence would be the charge plus 3. An atom's spin or share is that in its Voronoi cell.", "charges_tried": ["+3", "+2", "+1", "0", "−1"], "site": "4 of 6", "place_angstrom": [8.33, 7.01, 1.86], "bonds_of_the_Al_that_was_there_in_r2scan": "O at 1.73, O at 1.73, O at 1.75, O at 1.75 Å", "the_host_cells_atoms_by_number_of_bonds_in_r2scan": {"Al": {"4": 11, "5": 14, "6": 3}, "Hf": {"5": 1, "6": 5, "7": 7, "8": 1}, "O": {"3": 56, "4": 14}}, "structure_before_relaxing_made_from_the_r2scan_host": {"lattice_angstrom": [[10.934, -0.14, -0.253], [-0.141, 10.723, 0.307], [-0.256, 0.307, 10.741]], "positions_angstrom": {"Al1": [0.9, 2.64, 5.91], "Al2": [6.84, 1.38, 4.79], "Al3": [3.0, 7.56, 7.32], "Al4": [10.13, 5.94, 3.9], "Al5": [8.46, 6.09, 8.1], "Al6": [3.9, 10.09, 0.85], "Al7": [1.89, 6.0, 2.63], "Al8": [7.35, 5.9, 5.12], "Al9": [3.39, 3.3, 1.44], "Al10": [2.04, 9.38, 3.43], "Al11": [5.08, 3.22, 9.23], "Al12": [4.95, 5.26, 10.71], "Al13": [5.94, 6.22, 2.27], "Al14": [8.97, 0.22, 1.01], "Al15": [9.82, 8.04, 5.86], "Al16": [10.55, 1.04, 7.69], "Al17": [1.89, 9.73, 9.58], "Al18": [10.2, 8.96, 8.16], "Al19": [4.28, 7.53, 0.59], "Al20": [4.8, 0.83, 2.6], "Al21": [3.01, 4.69, 5.43], "Al22": [5.06, 3.91, 3.64], "Al23": [5.84, 6.25, 7.98], "Al24": [6.7, 0.94, -0.03], "Al25": [0.56, 5.75, 6.93], "Al26": [4.24, 2.04, 6.36], "Al27": [8.37, 3.32, 3.87], "Hf28": [4.0, 7.22, 4.4], "Hf29": [5.2, 9.39, 6.72], "Hf30": [0.33, 3.38, 2.32], "Hf31": [2.12, 2.41, 9.11], "Hf32": [7.44, 0.82, 7.65], "Hf33": [1.56, 6.05, 10.22], "Hf34": [10.25, 0.5, 3.95], "Hf35": [8.27, 3.82, 0.59], "Hf36": [10.69, 8.16, 0.79], "Hf37": [6.69, 8.68, 10.14], "Hf38": [0.94, 0.61, 0.81], "Hf39": [10.09, 3.58, 8.93], "Hf40": [7.44, 9.19, 4.22], "Hf41": [1.86, 10.45, 6.56], "O42": [3.47, 10.21, 2.67], "O43": [1.66, 6.58, 8.1], "O44": [9.22, 10.41, 8.23], "O45": [0.13, 1.85, 9.86], "O46": [1.21, 11.11, 8.51], "O47": [4.93, 4.64, 1.82], "O48": [6.63, 3.05, 3.89], "O49": [6.11, 0.31, 3.58], "O50": [8.25, 7.4, 5.01], "O51": [1.39, 4.44, 6.02], "O52": [7.1, 5.65, 6.84], "O53": [1.16, 10.37, 4.58], "O54": [1.91, 2.19, 1.54], "O55": [6.97, 10.4, 6.09], "O56": [7.01, 7.81, 2.64], "O57": [2.44, 1.8, 5.98], "O58": [3.19, 5.27, 3.77], "O59": [5.22, 0.73, 0.87], "O60": [6.11, 3.84, 10.69], "O61": [9.22, 3.45, 2.39], "O62": [10.06, 10.07, 0.39], "O63": [6.19, 1.78, 9.06], "O64": [8.75, 7.68, 0.3], "O65": [9.27, 7.61, 7.56], "O66": [0.29, 8.8, 9.83], "O67": [1.02, 6.71, 1.07], "O68": [3.43, 6.35, 10.47], "O69": [-0.01, 1.0, 6.14], "O70": [8.74, 4.92, 4.53], "O71": [2.76, 9.15, 8.17], "O72": [6.19, 1.91, 6.39], "O73": [0.29, 9.06, 6.97], "O74": [4.41, 7.23, 2.35], "O75": [7.53, 10.19, 0.2], "O76": [0.53, 2.8, 7.7], "O77": [6.3, 9.81, 8.47], "O78": [2.5, 0.6, 10.35], "O79": [4.18, 0.24, 6.24], "O80": [8.42, 4.79, 9.39], "O81": [3.49, 6.19, 6.14], "O82": [5.21, 9.02, 0.2], "O83": [3.61, 3.36, 10.44], "O84": [7.11, 7.07, 8.9], "O85": [5.04, 4.98, 8.83], "O86": [10.49, 1.15, 1.88], "O87": [10.36, 3.62, 0.23], "O88": [-0.1, 6.77, 5.61], "O89": [3.15, 8.67, 5.77], "O90": [0.32, 2.59, 4.22], "O91": [8.98, 2.14, 7.96], "O92": [8.61, 1.71, 4.59], "O93": [10.08, 5.15, 7.61], "O94": [7.62, 5.42, 1.79], "O95": [0.99, 9.52, 2.05], "O96": [8.11, 1.76, 0.65], "O97": [5.64, 8.34, 5.02], "O98": [4.2, 2.47, 2.83], "O99": [4.32, 3.54, 5.32], "O100": [2.15, 4.62, 1.44], "O101": [9.31, 9.54, 5.07], "O102": [4.77, 7.62, 7.74], "O103": [9.88, 7.18, 2.62], "O104": [5.92, 6.62, 0.36], "O105": [5.86, 5.68, 4.08], "O106": [2.15, 7.62, 3.52], "O107": [1.23, 4.25, 9.55], "O108": [3.85, 2.57, 8.04], "O109": [8.52, 10.3, 2.91], "O110": [0.46, 5.19, 3.32], "O111": [2.63, 8.92, 11.02], "Mo112": [8.33, 7.01, 1.86]}}, "gap_in_hse06_ev": 5.54, "gap_in_r2scan_ev": 4.41, "levels": [{"charges": "+3/+2", "above_valence_edge_in_hse06_ev": 1.52, "below_conduction_edge_in_hse06_ev": 4.02, "above_valence_edge_in_r2scan_ev": 0.9}, {"charges": "+2/+1", "above_valence_edge_in_hse06_ev": 2.46, "below_conduction_edge_in_hse06_ev": 3.08, "above_valence_edge_in_r2scan_ev": 1.74}, {"charges": "+1/0", "above_valence_edge_in_hse06_ev": 3.39, "below_conduction_edge_in_hse06_ev": 2.14, "above_valence_edge_in_r2scan_ev": 2.61}, {"charges": "0/−1", "above_valence_edge_in_hse06_ev": 3.94, "below_conduction_edge_in_hse06_ev": 1.59, "above_valence_edge_in_r2scan_ev": 3.12}], "vertical_levels": [{"from_charge": "+3", "to_charge": "+2", "above_valence_edge_in_hse06_ev": 2.78, "below_conduction_edge_in_hse06_ev": 2.76}, {"from_charge": "+2", "to_charge": "+3", "above_valence_edge_in_hse06_ev": 0.3, "below_conduction_edge_in_hse06_ev": 5.24}, {"from_charge": "+2", "to_charge": "+1", "above_valence_edge_in_hse06_ev": 3.65, "below_conduction_edge_in_hse06_ev": 1.88}, {"from_charge": "+1", "to_charge": "+2", "above_valence_edge_in_hse06_ev": 1.29, "below_conduction_edge_in_hse06_ev": 4.24}, {"from_charge": "+1", "to_charge": "0", "above_valence_edge_in_hse06_ev": 4.73, "below_conduction_edge_in_hse06_ev": 0.81}, {"from_charge": "0", "to_charge": "+1", "above_valence_edge_in_hse06_ev": 2.06, "below_conduction_edge_in_hse06_ev": 3.47}, {"from_charge": "0", "to_charge": "−1", "above_valence_edge_in_hse06_ev": 5.58, "below_conduction_edge_in_hse06_ev": -0.05, "notes_on_hse06": ["Here it lies within the conduction band."]}, {"from_charge": "−1", "to_charge": "0", "above_valence_edge_in_hse06_ev": 2.85, "below_conduction_edge_in_hse06_ev": 2.69}], "u_by_charge_in_hse06_ev": {"+2": 0.94, "+1": 0.93, "0": 0.55}, "states_in_hse06": [{"charge": "+3", "unpaired_electrons": 0, "lowest_of_the_charges_tried_at_fermi_levels": "below 1.52 eV", "formation_energy_in_r2scan_ev": 0.76, "correction_included_in_hse06_ev": 1.71, "bonds_of_the_added_Mo": "O at 1.80, O at 1.81, O at 1.83, O at 1.84, O at 2.07, O at 2.22 Å", "unpaired_electrons_tried_in_either_method": [0], "starts": {"HSE06": 1, "r²SCAN": 7}, "largest_force_ev_per_angstrom": 0.031, "relaxed_positions_of_atoms_that_moved_over_0.15_angstrom": {"Al13": [5.76, 6.16, 2.24], "Al14": [8.93, 0.04, 0.98], "Al15": [9.95, 8.12, 5.75], "Hf34": [10.39, 0.52, 4.05], "Hf40": [7.27, 9.33, 4.35], "O50": [8.25, 7.31, 4.43], "O56": [6.57, 7.91, 2.68], "O64": [8.69, 7.75, 0.47], "O65": [9.21, 7.68, 7.36], "O74": [4.23, 7.14, 2.3], "O86": [10.35, 0.96, 1.97], "O87": [10.32, 3.4, 0.23], "O92": [8.59, 1.59, 4.46], "O94": [7.69, 5.74, 1.97], "O96": [8.08, 1.64, 0.75], "O97": [5.69, 8.28, 5.15], "O109": [8.41, 9.49, 2.54], "Mo112": [8.24, 7.45, 2.22]}}, {"charge": "+2", "unpaired_electrons": 1, "carriers": "on or beside the defect", "lowest_of_the_charges_tried_at_fermi_levels": "above 1.52 eV and below 2.46 eV", "formation_energy_in_r2scan_ev": 1.67, "correction_included_in_hse06_ev": 0.87, "bonds_of_the_added_Mo": "O at 1.79, O at 1.83, O at 1.92, O at 1.96, O at 2.15, O at 2.29 Å", "atoms_with_most_spin": [{"atom": "Mo112", "spin": 0.74}, {"atom": "O94", "spin": 0.1, "from_the_added_atom_angstrom": 2.0, "bonds": "Al at 1.92, Mo at 1.96, Hf at 2.31 Å"}], "unpaired_electrons_tried_in_either_method": [1], "starts": {"HSE06": 1, "r²SCAN": 9}, "largest_force_ev_per_angstrom": 0.031, "relaxed_positions_of_atoms_that_moved_over_0.15_angstrom": {"Hf34": [10.38, 0.52, 4.03], "Hf40": [7.29, 9.34, 4.34], "O50": [8.26, 7.33, 4.55], "O56": [6.6, 7.91, 2.69], "O65": [9.21, 7.66, 7.38], "O74": [4.28, 7.11, 2.29], "O86": [10.39, 1.01, 1.96], "O92": [8.59, 1.59, 4.47], "O94": [7.68, 5.65, 1.92], "O103": [10.05, 7.23, 2.69], "O109": [8.41, 9.61, 2.57], "Mo112": [8.28, 7.48, 2.26]}}, {"charge": "+1", "unpaired_electrons": 2, "carriers": "on or beside the defect", "lowest_of_the_charges_tried_at_fermi_levels": "above 2.46 eV and below 3.39 eV", "formation_energy_in_r2scan_ev": 3.4, "correction_included_in_hse06_ev": 0.29, "bonds_of_the_added_Mo": "O at 1.86, O at 1.92, O at 1.96, O at 2.02, O at 2.24, O at 2.34 Å", "atoms_with_most_spin": [{"atom": "Mo112", "spin": 1.47}, {"atom": "O64", "spin": 0.11, "from_the_added_atom_angstrom": 2.0, "bonds": "Mo at 1.96, Hf at 2.09, Hf at 2.15 Å"}, {"atom": "O94", "spin": 0.1, "from_the_added_atom_angstrom": 2.0, "bonds": "Al at 1.92, Mo at 2.02, Hf at 2.20 Å"}], "other_minima": [{"uncorrected_energy_over_this_in_hse06_ev": 0.15, "unpaired_electrons": 2}, {"uncorrected_energy_over_this_in_hse06_ev": 0.32, "unpaired_electrons": 0}], "unpaired_electrons_tried_in_either_method": [0, 2], "starts": {"HSE06": 3, "r²SCAN": 13}, "largest_force_ev_per_angstrom": 0.015, "relaxed_positions_of_atoms_that_moved_over_0.15_angstrom": {"Hf40": [7.28, 9.32, 4.3], "O50": [8.28, 7.35, 4.58], "O56": [6.56, 7.94, 2.73], "O65": [9.21, 7.65, 7.4], "O74": [4.25, 7.09, 2.28], "O75": [7.54, 10.23, 0.05], "O86": [10.41, 1.03, 1.96], "O94": [7.65, 5.58, 1.87], "O103": [10.15, 7.28, 2.68], "O109": [8.42, 9.67, 2.6], "Mo112": [8.29, 7.46, 2.24]}}, {"charge": "0", "unpaired_electrons": 3, "carriers": "on or beside the defect", "lowest_of_the_charges_tried_at_fermi_levels": "above 3.39 eV and below 3.94 eV", "formation_energy_in_r2scan_ev": 6.01, "bonds_of_the_added_Mo": "O at 1.98, O at 2.01, O at 2.05, O at 2.14, O at 2.19, O at 2.32 Å", "atoms_with_most_spin": [{"atom": "Mo112", "spin": 2.2}, {"atom": "O56", "spin": 0.15, "from_the_added_atom_angstrom": 2.0, "bonds": "Al at 1.92, Mo at 1.98, Hf at 2.22, Hf at 2.83 Å"}, {"atom": "O103", "spin": 0.13, "from_the_added_atom_angstrom": 2.0, "bonds": "Al at 1.80, Mo at 2.01, Hf at 2.09 Å"}, {"atom": "O64", "spin": 0.12, "from_the_added_atom_angstrom": 2.1, "bonds": "Mo at 2.05, Hf at 2.06, Hf at 2.06 Å"}], "other_minima": [{"uncorrected_energy_over_this_in_hse06_ev": 0.18, "unpaired_electrons": 1}], "unpaired_electrons_tried_in_either_method": [1, 3], "starts": {"HSE06": 3, "r²SCAN": 13}, "largest_force_ev_per_angstrom": 0.014, "relaxed_positions_of_atoms_that_moved_over_0.15_angstrom": {"Al7": [2.09, 6.04, 2.56], "Al15": [9.83, 8.09, 5.72], "Hf29": [5.12, 9.39, 6.86], "Hf40": [7.22, 9.32, 4.31], "O50": [8.25, 7.4, 4.6], "O56": [6.35, 7.92, 2.83], "O65": [9.21, 7.65, 7.39], "O74": [4.1, 6.96, 2.21], "O75": [7.55, 10.29, 0.01], "O86": [10.41, 1.03, 1.98], "O94": [7.62, 5.56, 1.88], "O97": [5.67, 8.28, 5.26], "O103": [10.18, 7.19, 2.58], "O109": [8.31, 9.74, 2.6], "Mo112": [8.22, 7.58, 2.28]}}, {"charge": "−1", "unpaired_electrons": 2, "carriers": "on or beside the defect", "lowest_of_the_charges_tried_at_fermi_levels": "above 3.94 eV", "formation_energy_in_r2scan_ev": 9.13, "correction_included_in_hse06_ev": -0.05, "bonds_of_the_added_Mo": "O at 1.98, O at 2.02, O at 2.06, O at 2.10, O at 2.29 Å", "atoms_with_most_spin": [{"atom": "Mo112", "spin": 1.47}, {"atom": "O56", "spin": 0.1, "from_the_added_atom_angstrom": 2.0, "bonds": "Al at 1.90, Mo at 1.98, Hf at 2.12 Å"}], "unpaired_electrons_tried_in_either_method": [0, 2, 4], "starts": {"HSE06": 1, "r²SCAN": 12}, "largest_force_ev_per_angstrom": 0.024, "relaxed_positions_of_atoms_that_moved_over_0.15_angstrom": {"Al13": [5.92, 6.11, 2.4], "O56": [7.05, 7.58, 2.81], "O64": [8.99, 7.85, -0.23], "O82": [5.34, 8.98, 0.31], "O94": [7.4, 5.09, 2.01], "O104": [6.09, 6.54, 0.46], "O105": [5.77, 5.61, 4.19], "O111": [2.77, 8.91, 10.96], "Mo112": [8.18, 6.88, 1.34]}}]}